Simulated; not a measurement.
{"formula": "Fe2MnGa", "space_group": "F-43m", "property": "Bader charges", "method": {"name": "r²SCAN, with Bader's analysis of the density", "program": "our DFT code", "known_error": "In our tests on over 100 crystals, our DFT code's and VASP's mean charges of an element differed by 0.01 e in the median, and by about 0.3 e at most, in perchlorates, where our DFT code's match a calculation with all the electrons."}, "notes": ["Sites are numbered by element in the order of the structure's list, and are given only where an element's atoms differ by 0.05 e or more.", "A Bader charge is not an oxidation state: in a salt it's usually smaller, and in an alloy it also counts how the atoms share the space.", "Our own script averages the atoms' charges, and gives any maximum of the density on a bond between two like atoms of a non-metal or metalloid to those atoms.", "Electrons between the atoms, as in an electride, count as an atom's unless the density has a maximum there.", "The remaining notes are on the crystal's structure and ground state.", "r²SCAN puts the magnetic metals Cr, Fe and Co too low in energy beside many of their compounds, so one that has been made can seem unstable, most of all where that element is among its competing phases.", "r²SCAN can give a metal moments that are too large, or that the real one lacks, and can choose the wrong order."], "values": {"mean_charges_e": {"Fe": -0.07, "Mn": 0.33, "Ga": -0.2}, "charges_of_unlike_sites_e": {"Fe1": -0.01, "Fe2": -0.12}, "mean_basin_volumes_Å3": {"Fe": 12.4, "Mn": 11.6, "Ga": 13.7}}, "structure": {"cell": {"a": 5.855}, "sites": [["Fe", "4a", 0, 0, 0], ["Fe", "4c", 0.25, 0.25, 0.25], ["Mn", "4b", 0.5, 0.5, 0.5], ["Ga", "4d", 0.75, 0.75, 0.75]], "relaxed_in": "r²SCAN", "starting_structure": "a calculated one from the Alexandria database"}, "ground_state": {"method": "r²SCAN", "program": "our DFT code", "energy_above_hull_meV_per_atom": 31, "magnetic_order": "ferromagnetic"}, "run_times": {"this_property": ["Our DFT code, r²SCAN single point with Bader charges (4 atoms, 16×16×16 k-mesh, spin-polarised): 50 s on 4 vCPUs (AMD EPYC)."]}}